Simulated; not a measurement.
{"formula": "La2Pd3Ga9", "space_group": "C2/c", "property": "orbital make-up of the electronic states", "method": {"name": "r²SCAN, with Löwdin's projections of the states", "program": "our DFT code", "known_error": "In our tests on 61 crystals, our DFT code and VASP agreed within 0.05 eV on a centre and 1 point on a share nine times in ten, but another choice of orbitals often changes a share by 10 to 60% of itself, and typically moves a centre by 0.1 eV, or by 0.3 for an early metal's d and 0.7 for a metal's p."}, "notes": ["Our DFT code projects the states on free atoms' orbitals, made orthogonal by Löwdin's method, and our own script averages over energy, so counts and shares are approximate.", "A shell's centre is the mean energy of the middle 80% of its filled states, over all its element's atoms, and its marks are the means around their 10% and 90% points. Its count includes its share of the bonds, so a formally empty shell has one too.", "Energies are from the Fermi level, and states are counted down to −12 eV, or −17 for La 5d, Ga 4s and Ga 4p. A shell may have gaps between its marks, so its centre is a mean and needn't be a level. Weight in a distant band can pull a mark far out, and the centre too.", "Densities of states are of both spins, and are converged to about 5%, except beside narrow peaks and in dips. Those at the Fermi level are averaged over about 0.1 eV, so beside a steep edge they take in its tail.", "The rest of the states lies in shells that aren't named, such as most elements' outer s, or in no orbital, as between the atoms. Most metals' empty p shells aren't projected on, so their neighbours' counts and shares take in part of that weight.", "The d shell of La is wide enough to take in part of the neighbours' states, so its weight in the filled states and at the Fermi level can be too high.", "The f shell of La is empty in the free atom, so its count is mixed in from other states, and its weight in the filled states and at the Fermi level depends much on the projection."], "structure": {"cell": {"a": 13.429, "b": 7.744, "c": 10.709, "beta": 114.27}, "sites": [["La", "8f", 0.1672, 0.0833, 0.2514], ["Pd", "4c", 0.25, 0.25, 0], ["Pd", "8f", 0.0848, 0.2473, 0.5017], ["Ga", "4e", 0, 0.3809, 0.25], ["Ga", "8f", 0.0585, 0.0907, 0.9256], ["Ga", "8f", 0.1004, 0.3183, 0.749], ["Ga", "8f", 0.1021, 0.4174, 0.0622], ["Ga", "8f", 0.2205, 0.4208, 0.4241]], "relaxed_in": "r²SCAN", "starting_structure": "a calculated one from the Alexandria database"}, "values": {"filled_shells": {"La 5d": {"electrons_per_atom": 2.4, "centre_eV": -3.02, "lower_mark_eV": -7.4, "upper_mark_eV": -0.7}, "La 4f": {"electrons_per_atom": 0.2, "centre_eV": -1.94, "lower_mark_eV": -5.4, "upper_mark_eV": -0.2}, "Pd 4d": {"electrons_per_atom": 9.2, "centre_eV": -4.05, "lower_mark_eV": -5.7, "upper_mark_eV": -2.6}, "Ga 4s": {"electrons_per_atom": 1.1, "centre_eV": -6.6, "lower_mark_eV": -9.9, "upper_mark_eV": -2.1}, "Ga 4p": {"electrons_per_atom": 1.9, "centre_eV": -3.86, "lower_mark_eV": -8.5, "upper_mark_eV": -1.1}}, "states_at_the_fermi_level_per_eV_per_atom": 0.36, "mean_states_per_eV_per_atom_in_ranges_from_the_fermi_level": {"−1.5 to 0 eV": 0.3, "−0.3 to 0 eV": 0.28, "0 to 0.3 eV": 0.47, "0 to 1.5 eV": 0.53}, "shares_at_the_fermi_level_percent": {"Ga 4p": 35, "Ga 4s": 21, "La 5d": 19, "Pd 4d": 16, "La 4f": 6, "the rest": 4}, "states_at_the_fermi_level_per_eV_per_atom_of_its_element": {"La 5d": 0.48, "La 4f": 0.14, "Pd 4d": 0.27, "Ga 4s": 0.12, "Ga 4p": 0.2}}, "ground_state": {"method": "r²SCAN", "program": "our DFT code", "energy_above_hull_meV_per_atom": 52, "magnetic_order": "none"}, "notes_on_the_results": {"notes": ["Within 1.5 eV of the Fermi level the density of states, per eV and atom and averaged over about 0.1 eV, is highest (0.65) at +1.40 eV. Within 1.5 eV of the Fermi level it is lowest (0.13) at −0.55 eV."]}, "run_times": {"this_property": ["Our DFT code, r²SCAN single point with density of states (28 atoms, 144 k-points, 847-point k-mesh for the density of states): 8.6 min on 16 vCPUs (Intel Xeon)."]}}